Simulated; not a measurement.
{"formula": "Au2InAl2", "space_group": "P6_3/mmc", "property": "Bader charges", "method": {"name": "r²SCAN, with Bader's analysis of the density", "program": "our DFT code", "known_error": "In our tests on over 100 crystals, our DFT code's and VASP's mean charges of an element differed by 0.01 e in the median, and by about 0.3 e at most, in perchlorates, where our DFT code's match a calculation with all the electrons."}, "notes": ["A Bader charge is not an oxidation state: in a salt it's usually smaller, and in an alloy it also counts how the atoms share the space.", "Our own script averages the atoms' charges, and gives any maximum of the density on a bond between two like atoms of a non-metal or metalloid to those atoms.", "Electrons between the atoms, as in an electride, count as an atom's unless the density has a maximum there.", "The values leave out spin–orbit coupling."], "structure": {"cell": {"a": 4.22, "c": 12.809}, "sites": [["Au", "4f", "1/3", "2/3", 0.134], ["In", "2b", 0, 0, 0.25], ["Al", "4f", "1/3", "2/3", 0.5655]], "relaxed_in": "r²SCAN", "starting_structure": "a calculated one, made by putting other elements into a structure from the Materials Project or the Crystallography Open Database and relaxing it with the learned potential PET-OMat"}, "values": {"mean_charges_e": {"Au": -2.19, "In": 0.69, "Al": 1.85}, "mean_basin_volumes_Å3": {"Au": 31.6, "In": 18.9, "Al": 8.4}}, "ground_state": {"method": "r²SCAN", "program": "our DFT code", "energy_above_hull_meV_per_atom": 15, "magnetic_order": "none"}, "run_times": {"this_property": ["Our DFT code, r²SCAN single point with Bader charges (10 atoms, 576 k-points): 21 s on 4 vCPUs (AMD EPYC)."]}}